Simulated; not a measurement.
{"formula": "SrMg2ZnSi", "space_group": "I4mm", "property": "Bader charges", "method": {"name": "r²SCAN, with Bader's analysis of the density", "program": "our DFT code", "known_error": "In our tests on over 100 crystals, our DFT code's and VASP's mean charges of an element differed by 0.01 e in the median, and by about 0.3 e at most, in perchlorates, where our DFT code's match a calculation with all the electrons."}, "notes": ["A Bader charge is not an oxidation state: in a salt it's usually smaller, and in an alloy it also counts how the atoms share the space.", "Our own script averages the atoms' charges, and gives any maximum of the density on a bond between two like atoms of a non-metal or metalloid to those atoms.", "Electrons between the atoms, as in an electride, count as an atom's unless the density has a maximum there."], "structure": {"cell": {"a": 4.423, "c": 11.808}, "sites": [["Sr", "2a", 0, 0, 0], ["Mg", "4b", 0, 0.5, 0.24], ["Zn", "2a", 0, 0, 0.3922], ["Si", "2a", 0, 0, 0.6004]], "relaxed_in": "r²SCAN", "starting_structure": "a calculated one from the Open Quantum Materials Database"}, "values": {"mean_charges_e": {"Sr": 1.36, "Mg": 1.38, "Zn": -1.75, "Si": -2.36}, "mean_basin_volumes_Å3": {"Sr": 20.4, "Mg": 8.8, "Zn": 37.0, "Si": 40.6}}, "ground_state": {"method": "r²SCAN", "program": "our DFT code", "energy_above_hull_meV_per_atom": 13, "magnetic_order": "none"}, "run_times": {"this_property": ["Our DFT code, r²SCAN single point with Bader charges (5 atoms, 864 k-points): 20 s on 4 vCPUs (AMD EPYC)."]}}